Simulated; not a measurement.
{"formula": "Ag9In2Ga", "space_group": "P4/mmm", "property": "optical response and colour of a metal", "method": {"name": "r²SCAN", "program": "dft", "known_error": "In our tests on 21 metals, its reflectance near 633 nm missed the measured one by 4 percentage points in the median, but by 19 to 28 in copper, TiN and AuAl₂, and in an earlier test by 38 in VN."}, "notes": ["The spectrum is that of independent particles, without local fields or spin–orbit coupling. The free electrons' damping isn't calculated, but taken as 0.1 eV. The transitions between bands are smeared by 0.1 eV, and their lifetimes, which would smooth peaks and dips, are left out.", "A reflectance is a flat surface's at normal incidence, and the colour is that of its mirror reflection in daylight. They and ε are means over polarisations. The film is free-standing and has that mean ε, and the sunlight is AM1.5G. The sphere is far smaller than the wavelength, and a value for a range is a mean over photon energy.", "r²SCAN puts the filled d bands of Ag too high, so any transitions from them begin too low, in a true metal by some tenths of an eV.", "The lowest plasmon is taken as the first energy at which ε₁ rises through zero with an ε₂ under 2, or under 5 if that zero is sharp."], "values": {"unscreened_plasma_energy_of_free_electrons_eV": 8.05, "least_unscreened_plasma_energy_over_polarisations_eV": 7.83, "polarisation_of_plasmon_and_onset": "none, as they are those of the mean ε", "lowest_plasmon_eV": null, "interband_onset_eV": null, "reflectance_percent": {"450 nm": 68, "550 nm": 87, "633 nm": 88, "650 nm": 88}, "permittivity_at_633_nm": {"ε1": -22, "ε2": 7.3}, "interband_ε2": {"0.5 eV": 33, "0.75 eV": 25, "1 eV": 28, "1.25 eV": 21, "1.5 eV": 15, "2 eV": 6.0, "3 eV": 6.1, "5 eV": 3.5}, "plasmonic_quality_−ε1/ε2_at_633_nm": 3.0, "colour_CIELAB": {"L*": 94, "a*": -4, "b*": 13, "C*": 14}, "sunlight_absorbed_by_an_opaque_piece_percent": 15, "daylight_through_a_10_nm_film_percent": 40, "width_of_hyperbolic_range_eV": 0.0, "absorption_of_a_small_sphere_in_water_um2_per_um3": {"400 to 700 nm": 23, "700 to 1350 nm": 1.5}, "mean_interband_ε2_from_800_to_2500_nm": 24}, "structure": {"cell": {"a": 4.136, "c": 12.545}, "sites": [["Ag", "1a", 0, 0, 0], ["Ag", "2e", 0, 0.5, 0.5], ["Ag", "2g", 0, 0, 0.3292], ["Ag", "4i", 0, 0.5, 0.1594], ["In", "2h", 0.5, 0.5, 0.3302], ["Ga", "1c", 0.5, 0.5, 0]], "relaxed_in": "r²SCAN", "starting_structure": "a calculated one from the Alexandria database"}, "ground_state": {"method": "r²SCAN", "program": "dft", "energy_above_hull_meV_per_atom": 22, "magnetic_order": "none"}, "notes_on_the_results": {"notes": ["The free electrons' plasma energy is 8.05 eV (8.2 across c and 7.8 along c). The mean ε₁ first rises through zero at 8.03 eV, but with an ε₂ of 2.2 that is too damped to count as a plasmon. With such a loss a zero counts only if its width is under a fifth of its energy, and this one's width is more than that energy. The mean ε has no plasmon up to 22 eV.", "Up to 8 eV, the mean ε₂ of the transitions between bands has local peaks of 33 at 0.9 eV and 6.0 at 3.1 eV. It is already over 1 at 0.3 eV, the lowest energy that is looked at, so no onset is given.", "The absorption of a small sphere of it in water has no strong, clear peak between 0.5 and 5 eV, but rises to 108 μm² per μm³ by 5 eV. The sphere's plasmon needs ε₁ near −3.5 and a small ε₂."]}, "run_times": {"this_property": ["r²SCAN single point with independent-particle optics (12 atoms, 288 k-points, 173 bands, k·p interpolation between the k-points): 2.5 min on 4 vCPUs (AMD EPYC)."]}}